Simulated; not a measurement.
{"material": "amorphous Sb₂₄Si₁₃Te₆₃", "family": "selector and phase-change alloys", "design": {"base": "Te", "second": "Sb", "second_percent": 24, "third": "Si", "third_percent": 13, "fourth": null, "fourth_percent": 0}, "nominal_atomic_percent": {"Sb": 24.0, "Si": 13.0, "Te": 63.0}, "method": "One cell of this glass, which learned potentials quenched from the melt and DFT then relaxed. One cell's values scatter about the glass's. The melts were cooled under a load, which was chosen to bring six trial glasses near their measured densities. So fast a quench leaves more disorder than a real glass has, and the composition may really crystallise or unmix. VASP then calculated the cells in r²SCAN+rVV10 at one k-point, without spin. A cell counts as relaxed if no force is over 0.15 eV/Å. A learned potential proposes how the ions follow a strain or a field, and directions in which it slides are pinned. That can leave one cell's modulus a fifth too high. The moduli are Voigt's averages, an upper bound. Neighbours are counted within 0.4 Å of the sum of their covalent radii but not across four-membered rings, and their means are over the atoms. The mean bond length averages each kind of bond's median. The formation energy is from the elements' crystals and molecules, whose runs had their own cutoff and k-meshes, with no correction. The electrons' responses are plain r²SCAN's. The spectrum is of independent electrons on a finer mesh, with the empty bands raised by HSE06's shift. Tauc's line is fitted where α is 100,000 to 400,000 per cm. The index is at 1550 nm, from that spectrum alone. The index leaves out the defects' absorption, below the Tauc gap or under 0.25 eV in r²SCAN. A nearly gapless cell's index can be a fifth from the others'.", "check_against_measurements": {"summary": "Against measurements on chalcogenide films and glasses, this method's mean error, and its root-mean-square error in a change, were: density 3% low and 4% (32 cases, and 1 with no value); Young's modulus 14% low and 20% (32 cases); index 7% high and 11% (18 cases); dielectric constant κ 4% high and 24% (8 cases, and 2 with no value); Tauc gap 22% low and 29% (27 cases). Over amorphous materials of all sorts, they were 1% high and 2% for 50 bond lengths, and 1% high and 13% for 53 coordination numbers. Between like materials the Tauc gap did no better than predicting no change. There were too few cases to judge dielectric constant κ. No formation energy or thermal conductivity was compared.", "properties": {"density": {"bar": "met", "least_change_taken_as_resolved": "10%"}, "Young's modulus": {"bar": "missed, with an error in a change of 20%, against a bar of 13% and 44% for predicting no change", "least_change_taken_as_resolved": "22%"}, "refractive index": {"bar": "missed, with an error in a change of 11%, against a bar of 3.5% and 22% for predicting no change", "least_change_taken_as_resolved": "13%"}, "mean bond length": {"bar": "missed, with an error in a change of 2.7% among films, against a bar of 2% and 22% for predicting no change", "least_change_taken_as_resolved": "4%"}, "mean coordination number": {"bar": "missed, with an error in a change of 13% (15% among films), against a bar of 10% and 69% for predicting no change", "least_change_taken_as_resolved": "17%"}}, "failed": {"Tauc gap, between like materials": "an error in a change of 29%, against a bar of 9% and 24% for predicting no change"}}, "atoms_in_the_cell": {"Sb": 24, "Si": 13, "Te": 63}, "density_g_per_cm3": 5.319, "youngs_modulus_gpa": 19.126, "mean_coordination": 2.56, "mean_bond_length_angstrom": 2.745, "formation_energy_ev_per_atom": 0.005, "refractive_index": 3.97, "tauc_gap_ev": 0.952, "bulk_modulus_gpa": 15.882, "shear_modulus_gpa": 7.36, "hse06_gap_between_levels_at_gamma_ev": 0.857, "failures": ["It gave no response to a field. The electrons didn't reach self-consistency."], "structure_from_the_learned_potential": {"cubic_cell_side_angstrom": 15.103, "positions_angstrom": {"Sb": [[0.171, 9.433, 14.199], [0.58, 6.371, 4.427], [2.47, 2.735, 6.282], [1.608, 11.625, 0.612], [14.55, 2.522, 3.359], [6.701, 11.434, 6.805], [11.977, 1.659, 13.498], [2.2, 1.705, 0.417], [3.601, 2.779, 11.765], [8.239, 4.271, 6.07], [13.562, 13.418, 2.57], [4.77, 14.345, 15.09], [12.32, 12.097, 13.784], [12.271, 1.786, 9.747], [12.018, 5.806, 5.73], [10.048, 7.779, 12.384], [2.475, 11.054, 6.788], [11.662, 10.559, 9.282], [0.943, 5.461, 13.809], [14.693, 7.089, 8.346], [4.09, 6.941, 1.493], [9.151, 1.18, 1.922], [4.017, 12.876, 10.4], [8.697, 11.789, 4.375]], "Si": [[5.243, 3.623, 8.603], [2.6, 6.099, 10.492], [0.259, 14.166, 5.811], [8.512, 8.526, 9.037], [5.608, 12.421, 13.456], [8.756, 8.376, 5.103], [7.669, 6.464, 0.461], [11.698, 4.152, 12.691], [3.058, 9.927, 3.449], [8.603, 4.416, 14.947], [8.233, 12.705, 0.69], [12.521, 14.14, 7.095], [6.658, 0.778, 14.079]], "Te": [[9.567, 8.092, 0.191], [3.538, 11.209, 12.675], [10.879, 3.287, 6.4], [8.906, 14.6, 14.181], [7.826, 1.778, 4.598], [14.344, 8.564, 5.962], [0.739, 7.271, 0.995], [6.455, 1.95, 11.929], [14.379, 9.977, 10.202], [3.445, 7.816, 4.681], [9.12, 14.344, 8.553], [13.481, 7.655, 12.24], [5.288, 2.133, 3.505], [14.79, 13.816, 15.094], [5.045, 5.318, 10.502], [10.122, 1.096, 11.42], [0.612, 10.493, 3.055], [14.147, 1.164, 11.789], [7.313, 9.52, 3.408], [10.462, 10.799, 11.879], [6.817, 2.707, 0.642], [12.289, 4.569, 10.301], [0.991, 4.232, 10.739], [10.855, 7.65, 9.057], [15.009, 4.734, 6.763], [7.194, 7.643, 7.043], [7.694, 3.106, 8.609], [2.332, 7.578, 8.483], [4.111, 11.902, 4.649], [2.559, 7.486, 12.595], [9.803, 6.403, 3.967], [13.212, 5.215, 3.21], [13.652, 12.298, 5.789], [8.505, 11.06, 8.967], [10.287, 14.623, 6.011], [10.326, 12.068, 1.874], [6.614, 13.703, 2.298], [2.137, 3.744, 3.508], [6.536, 14.177, 7.435], [3.812, 1.601, 9.069], [7.393, 8.122, 11.261], [3.956, 0.485, 5.25], [12.295, 13.58, 9.476], [4.513, 10.563, 8.736], [12.875, 10.023, 0.46], [4.236, 9.799, 1.237], [0.944, 14.631, 3.43], [1.993, 13.761, 7.567], [2.547, 0.296, 13.004], [9.182, 4.686, 12.494], [5.686, 6.916, 14.102], [3.426, 4.105, 14.673], [14.687, 11.942, 12.197], [6.596, 13.299, 11.316], [14.106, 1.025, 6.8], [6.606, 6.124, 2.732], [10.544, 3.562, 1.214], [12.722, 5.787, 14.281], [4.522, 4.643, 6.433], [11.96, 0.601, 3.201], [14.651, 2.725, 0.514], [7.323, 10.822, 14.42], [10.563, 10.049, 5.618]]}}, "structure_relaxed_by_dft": {"cubic_cell_side_angstrom": 15.235, "positions_angstrom": {"Sb": [[0.328, 9.722, 14.333], [0.496, 6.468, 4.537], [2.392, 2.762, 6.369], [1.619, 11.849, 0.713], [14.608, 2.558, 3.468], [6.903, 11.564, 6.89], [12.14, 1.494, 13.68], [2.219, 1.771, 0.487], [3.595, 2.841, 12.005], [8.26, 4.164, 6.08], [13.652, 13.586, 2.681], [4.711, 14.456, 15.222], [12.509, 12.248, 13.844], [12.329, 1.826, 9.9], [12.034, 5.916, 5.784], [10.078, 7.665, 12.492], [2.628, 11.056, 6.863], [11.844, 10.5, 9.358], [0.726, 5.88, 13.579], [14.99, 7.216, 8.446], [4.107, 7.058, 1.415], [9.145, 1.122, 1.999], [4.679, 13.384, 9.993], [8.807, 11.939, 4.217]], "Si": [[5.291, 3.533, 8.705], [2.752, 6.22, 10.455], [0.283, 14.224, 5.942], [8.602, 8.572, 9.043], [5.606, 12.645, 13.441], [8.815, 8.495, 5.098], [7.725, 6.482, 0.452], [11.799, 4.034, 12.98], [3.107, 10.017, 3.447], [8.674, 4.4, 15.207], [8.2, 12.808, 0.593], [12.585, 14.235, 7.157], [6.566, 0.861, 14.319]], "Te": [[9.605, 8.157, 0.049], [3.598, 11.67, 12.341], [10.941, 3.345, 6.391], [8.844, 14.847, 14.366], [7.737, 1.612, 4.711], [14.434, 8.656, 6.079], [0.793, 7.474, 0.812], [6.401, 2.084, 12.191], [14.549, 9.933, 10.474], [3.464, 7.862, 4.599], [9.285, 14.433, 8.686], [13.682, 7.538, 12.564], [5.2, 1.894, 3.584], [14.865, 13.932, 0.082], [5.15, 5.318, 10.511], [10.226, 0.974, 11.588], [0.647, 10.641, 3.139], [14.269, 1.162, 11.883], [7.394, 9.619, 3.357], [10.689, 10.734, 11.967], [6.85, 2.741, 0.817], [12.386, 4.564, 10.597], [1.039, 4.454, 10.595], [10.922, 7.638, 8.897], [15.051, 4.868, 6.847], [7.192, 7.842, 7.025], [7.778, 3.092, 8.68], [2.526, 7.641, 8.386], [4.212, 11.949, 4.714], [2.691, 7.681, 12.511], [9.837, 6.476, 3.992], [13.29, 5.267, 3.281], [13.753, 12.397, 5.881], [8.687, 11.121, 9.114], [10.376, 14.744, 6.036], [10.352, 12.223, 1.743], [6.606, 13.773, 2.244], [2.065, 3.824, 3.69], [6.535, 14.304, 7.628], [3.868, 1.521, 9.259], [7.513, 8.048, 11.288], [3.82, 0.424, 5.453], [12.166, 13.659, 9.539], [4.847, 10.686, 8.719], [13.087, 10.165, 0.377], [4.253, 9.93, 1.208], [0.937, 14.771, 3.553], [1.947, 13.686, 7.768], [2.57, 0.338, 13.192], [9.273, 4.543, 12.741], [5.768, 6.869, 14.186], [3.35, 4.14, 14.791], [14.806, 12.139, 12.142], [6.983, 13.546, 11.499], [14.277, 0.926, 7.014], [6.618, 6.312, 2.722], [10.608, 3.495, 1.352], [12.798, 5.692, 14.582], [4.559, 4.528, 6.509], [12.039, 0.607, 3.33], [14.769, 2.735, 0.637], [7.267, 10.96, 14.416], [10.585, 10.222, 5.622]]}}, "run_times": ["melt and quench on a learned NEP in LAMMPS, and an anneal on PET-MAD-S 1.6, 6 runs (100 atoms): 1,129 to 1,347 s each on 4 vCPUs (AMD EPYC).", "r²SCAN+rVV10 relaxation in VASP, 6 runs (100 atoms): 688 to 3,486 s each on 16 vCPUs (AMD EPYC, Intel Xeon).", "r²SCAN response to a field in VASP, 2 runs (100 atoms): 1,478 to 5,307 s each on 16 vCPUs (Intel Xeon).", "r²SCAN+rVV10 force constants in VASP, 2 runs (100 atoms): 516 to 671 s each on 16 vCPUs (Intel Xeon).", "r²SCAN+rVV10 elastic constants in VASP, 6 runs (100 atoms): 893 to 1,357 s each on 16 vCPUs (AMD EPYC, Intel Xeon).", "HSE06 levels in VASP, 4 runs (100 atoms): 194 to 293 s each on 16 vCPUs (AMD EPYC, Intel Xeon).", "r²SCAN optical spectrum in VASP, 4 runs (100 atoms): 605 to 1,374 s each on 16 vCPUs (AMD EPYC).", "r²SCAN response to a field in VASP, with no result, 2 runs: 8,704 to 9,411 s each on 16 vCPUs (AMD EPYC)."]}